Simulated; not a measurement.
{"formula": "MnPd12Zn3", "space_group": "P4/mmm", "property": "magnetocrystalline anisotropy and orbital moments", "method": {"name": "r²SCAN with spin–orbit coupling, in the projected form, by second variation, summed by tetrahedra", "program": "dft", "known_error": "On 20 ferromagnetic metals in our tests, given their measured structures and orders, it had the measured easy direction for 16 and the anisotropy constant within a factor of two for 10, but another order can reverse its sign. r²SCAN has no unique form for spins that can tilt. On 60 random magnets with small cells, in the DFT code but with smearing, older PAW data and coarser k-meshes, the spin–orbit part in its multicollinear form, which we trust less, differed from the projected form's by a median of 21%, and had the other sign for 6. In the projected form, second variation came within 10% of self-consistent runs for 56 of the 58 of those that had both."}, "notes": ["The anisotropy is for 0 K, and includes the dipolar energy. We haven't tested the orbital moments against measurements.", "An element's sites are numbered as they come in the structure.", "The remaining notes are on the crystal's structure and ground state.", "r²SCAN can give a metal moments that are too large, or that the real one lacks, and can choose the wrong order."], "caution": "Some of these results are doubtful; see the notes after them.", "values": {"anisotropy_constant_MJ_per_m3": -0.019, "anisotropy_energy_meV_per_magnetic_atom": -0.028, "easy_plane_at_right_angles_to": "c", "direction_is_clear_of_the_k_point_error": false, "spin_magnetisation_T": 0.26, "orbital_moments_μB": {"spins along c": {"Mn": 0.015, "Pd1": 0.017, "Pd2": 0.001, "Pd3": 0.009, "Pd4": 0.01, "Pd5": 0.003}, "spins along [110]": {"Mn": 0.015, "Pd1": 0.016, "Pd2": 0.004, "Pd3": 0.01, "Pd4": 0.01, "Pd5": 0.003}}}, "structure": {"cell": {"a": 3.869, "c": 15.601}, "sites": [["Mn", "1a", 0, 0, 0], ["Pd", "1c", 0.5, 0.5, 0], ["Pd", "1d", 0.5, 0.5, 0.5], ["Pd", "2h", 0.5, 0.5, 0.2502], ["Pd", "4i", 0, 0.5, 0.1262], ["Pd", "4i", 0, 0.5, 0.3754], ["Zn", "1b", 0, 0, 0.5], ["Zn", "2g", 0, 0, 0.252]], "relaxed_in": "r²SCAN", "starting_structure": "a calculated one from the Alexandria database"}, "ground_state": {"method": "r²SCAN", "program": "dft", "energy_above_hull_meV_per_atom": 39, "magnetic_order": "ferromagnetic"}, "notes_on_the_results": {"notes": ["Spin–orbit coupling is added to the collinear state by second variation. In r²SCAN the spin moments within atomic spheres are Mn 4.15, Pd1 0.21, Pd3 0.08, Pd4 0.13 μB.", "The spins come out lying in the plane at right angles to c. Along c they cost 0.028 meV per magnetic atom more, so K = −0.0190 MJ/m³, to within about 0.0382 from the k-points and how they are summed. K is too near its error, so which direction is easier isn't settled.", "In meV per magnetic atom, the energy along [110] less that along c is made of +0.041 from spin–orbit coupling in second variation with smearing, +0.030 from removing the smearing and −0.099 from the dipolar fields between the atoms (without a sample's shape). Half the change in each element's spin–orbit energy is Mn +0.008, Pd +0.025, Zn +0.000. That splits what two elements cause together equally between them, and would add up to the first part if second order were exact. The shares leave out what removing the smearing adds, so they are at best a rough guide to which element causes the anisotropy.", "Orbital moments are means over a site's atoms, projected on orthogonalised (Löwdin) atomic orbitals, in second variation, and positive where parallel to the atom's spin.", "The anisotropy field 2|K|/M would be 0.186 T, but no field, magnetic hardness or energy product is given as a value, since K's sign isn't settled.", "The dipolar part is summed over the spin density of the run without spin–orbit coupling. It leaves out each atom's field on itself, taking an atom to be all the points that lie nearest to it.", "In its projected form, r²SCAN sees the spin density only along the direction that is being tested, so a tilt of the spins away from that direction has no exchange field.", "The finest k-mesh has 1,600 points. The directions' energies are summed on it by tetrahedra, which have no smearing but converge more slowly with the k-mesh. The density, the spin and orbital moments and the elements' shares have a Gaussian smearing of 0.1 eV. The PAW data and the cutoff, of 528 eV, are the defaults of the DFT code."]}, "run_times": {"this_property": ["r²SCAN single point (16 atoms, 200 k-points, spin-polarised): 23 s on 8 vCPUs (Intel Xeon).", "NumPy and SciPy, dipolar sum over the spin density: 5 s on 8 vCPUs (Intel Xeon).", "r²SCAN single point with force-theorem magnetic anisotropy, continued from the converged state (16 atoms, 200 k-points, 1,600-point k-mesh for the non-self-consistent bands, spin-polarised): 3.0 min on 8 vCPUs (Intel Xeon).", "Together these used 28 vCPU-minutes."]}}